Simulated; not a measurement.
{"formula": "Rb3TlAc2O6", "space_group": "C2/m", "property": "relaxed structure and formation energy", "method": {"name": "r²SCAN", "program": "dft", "known_error": "On oxides and halides in our tests, it missed measured formation enthalpies by 0.07 eV per atom and volumes by 1% on average."}, "notes": ["A learned potential took the relaxation's first steps, and DFT finished it. No distortion of lower symmetry was looked for, except any that an order of spins or orbitals brings, so the crystal may be unstable against one.", "The values with spin–orbit coupling rest on a further run, with no atom moved. All the others leave it out.", "The hull is built from a list of measured and predicted phases of these elements, in the same method. Most of those were relaxed by a learned potential and then loosely by DFT, which in a few left the potential's cell as it was.", "Without spin–orbit coupling, which lowers free atoms of Tl, Pb, Bi and Po, the cohesive energy is too high.", "A label such as Rb1 counts that element's sites, in the structure's order.", "The formation energy is relative to bcc Rb, hcp Tl, fcc Ac and O₂ molecules.", "Our list of phases has no other structure of this formula, so none was compared.", "Actinium has no stable isotope, so this crystal is radioactive.", "The gap in r²SCAN is typically 20 to 30% too narrow, by our tests.", "With spin–orbit coupling a gap in r²SCAN is usually too narrow, so it needn't be nearer the real one than the gap without."], "structure": {"cell": {"a": 6.46, "b": 11.193, "c": 6.925, "beta": 107.91}, "sites": [["Rb", "2a", 0, 0, 0], ["Rb", "4g", 0, 0.3408, 0], ["Tl", "2d", 0, 0.5, 0.5], ["Ac", "4h", 0, 0.1671, 0.5], ["O", "4i", 0.244, 0, 0.6895], ["O", "8j", 0.2218, 0.3412, 0.6903]], "relaxed_in": "r²SCAN", "before_relaxation": {"source": "a calculated one from the Alexandria database", "space_group": "C2/m", "cell": {"a": 6.515, "b": 11.304, "c": 6.998, "beta": 107.81}, "sites": [["Rb", "2a", 0, 0, 0], ["Rb", "4g", 0, 0.3406, 0], ["Tl", "2d", 0, 0.5, 0.5], ["Ac", "4h", 0, 0.1671, 0.5], ["O", "4i", 0.2403, 0, 0.6889], ["O", "8j", 0.2244, 0.3387, 0.6901]]}}, "values": {"formation_energy_eV_per_atom": -2.157, "energy_above_hull_meV_per_atom": 48, "cohesive_energy_eV_per_atom": 4.53, "band_gap_eV": 1.85, "gap_is_direct": false, "least_direct_gap_eV": 1.9, "density_g_per_cm3": 7.05, "volume_Å3_per_atom": 19.85, "magnetic_order": "none", "formation_energy_with_spin_orbit_eV_per_atom": -2.149, "band_gap_with_spin_orbit_eV": 1.72, "least_direct_gap_with_spin_orbit_eV": 1.72, "dimensions_of_bonding": 3, "is_polar": false, "nearest_neighbours_Å": {"Tl–O": 2.41, "Ac–O": 2.54, "Rb–O": 2.89}, "neighbours": {"Rb1": "6 O (4 at 2.94 and 2 at 3.03 Å) [RbO₆ octahedron, angles 75 to 105°]", "Rb2": "6 O (2 at 2.89, 2 at 2.92 and 2 at 3.10 Å) [RbO₆ octahedron, angles 76 to 104°]", "Tl": "6 O at 2.41 Å [TlO₆ octahedron, angles 85 to 95°]", "Ac": "6 O at 2.54 Å [AcO₆ octahedron, angles 79 to 98°]", "O1": "1 Tl at 2.41 Å, 2 Ac at 2.54 Å and 3 Rb (2 at 2.89 and 1 at 3.03 Å)", "O2": "1 Tl at 2.41 Å, 2 Ac at 2.54 Å and 3 Rb (1 at 2.92, 1 at 2.94 and 1 at 3.10 Å)"}, "shortest_distances_of_other_pairs_Å": {"Rb–Rb": 3.56, "Ac–Ac": 3.73, "Tl–Ac": 3.73, "Rb–Tl": 3.89, "Rb–Ac": 3.94}, "lowest_mixture_of_other_formulas": [{"formula": "RbAcO2", "space_group": "R-3m", "share_of_atoms": 0.667, "formation_energy_eV_per_atom": -2.748, "structure_is_by_analogy": true}, {"formula": "RbTlO2", "space_group": "R-3m", "share_of_atoms": 0.333, "formation_energy_eV_per_atom": -1.12, "structure_is_from": "the Materials Project"}], "energy_above_that_mixture_meV_per_atom": 48}, "notes_on_the_results": {"notes": ["Through its 6 O, Tl shares edges with 6 Ac. Through its 6 O, Ac shares edges with 3 Tl and 3 Ac. That count leaves out Rb.", "No moments survive from a start with parallel spins.", "The band gap is indirect, from a point near k = (0.46, 0, −0.57) to Γ. The least direct gap lies at Γ. Here k is in the reciprocal axes of the conventional cell."]}, "run_times": {"relaxation_and_ground_state": ["The learned potential PET-MAD, first guess at the structure, which DFT may not use (12 atoms): 14 s on 4 vCPUs (AMD EPYC).", "r²SCAN single point, 3 runs (12 atoms): from 10 s (3×3×3 k-mesh) to 58 s (180 k-points) on 4 vCPUs (Intel Xeon), summing to 1.9 min.", "r²SCAN relaxation (12 atoms, 36 k-points, 7 steps): 2.3 min on 4 vCPUs (Intel Xeon).", "r²SCAN single point with band energies (12 atoms, 36 k-points, bands at 76 k-points): 11 s on 16 vCPUs (Intel Xeon).", "r²SCAN single point with band energies, 2 runs (12 atoms, 36 k-points): 25 s (bands at 15 k-points) and 31 s (bands at 31 k-points) on 4 vCPUs (Intel Xeon).", "r²SCAN+SOC single point with band energies, 2 runs (12 atoms, 3×3×3 k-mesh): 42 s (bands at 12 k-points) and 9.5 min (with a search for the band edges over many further k-points) on 16 vCPUs (Intel Xeon).", "Together these used 3.1 vCPU-hours."]}}